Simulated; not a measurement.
{"formula": "ZrO2", "space_group": "Pca2_1", "property": "a dopant's or impurity's charge states, levels and formation energy", "of": {"defect": "interstitial Ta"}, "series": ["Guests between the atoms in ZrO2 (Pca2_1)", "Ta between the atoms in different crystals"], "results": {"r²SCAN": {"method": {"name": "r²SCAN supercell at one k-point, searched from several starting structures in PBEsol, corrected for its size, and set against HSE06's band edges", "program": "VASP 6.6.1 for the supercells and the alignment of the band edges, and our DFT code for the host's permittivities, gap in HSE06 and competing phases, with our own scripts for the search, the relaxations and the size correction", "known_error": "As it's run here, against 10 measured levels of interstitials (all in Si or Ge), this method was 0.08 eV off on average, or 7% of the gap (18% at worst), where guessing mid-gap is 27% off. Any that it didn't find in the gap (2) count as at its edge. That passed our mark. As it's run here, against 33 measured levels of 4d and 5d metals on a site (21 in Si or Ge), this method was 0.18 eV off on average, or 14% of the gap (35% at worst), and mostly too high, where guessing mid-gap is 26% off. Any that it didn't find in the gap (5) count as at its edge. That passed our mark. The tests of the method as it's run here weren't blind: the calculation, and our rules for which values count, were refined after results on those cases had been seen, though nothing was fitted to them. Formation energies were checked only for 8 interstitial 3d metals in Si, and were 0.43 eV (16%) from measured ones on average, and mostly too low.", "formation_energies": "They are VASP's, and aren't shifted to our DFT code's, since no repeat in that code gave one. Only one of the host's elements is set by our DFT code's formation energy of the host. VASP's PAW files here are lighter, and on 247 binary compounds such files' formation energies differed from our DFT code's by 2% on average, but by up to 0.6 eV an ion in oxides."}, "values": {"stable_charges": null, "transition_levels": null, "formation_energy_with_fermi_level_at_valence_band_top_eV": null, "formation_energy_with_fermi_level_in_mid_gap_eV": null}}, "HSE06": {"method": {"name": "HSE06 supercell at one k-point, with the atoms relaxed from where r²SCAN left them after a search in PBEsol, and also from where the other hybrid did, and corrected for its size", "program": "Our DFT code, after the semilocal runs in VASP 6.6.1, with our own scripts for the search, the relaxations and the size correction", "known_error": "As it's run here, against 9 measured levels of interstitials (all in Si or Ge), this method was 0.13 eV off on average, or 12% of the gap (28% at worst), where guessing mid-gap is 26% off. Any that it didn't find in the gap (2) count as at its edge. That missed our pass mark, since it lacked over a fifth of the levels. It gave no value for 1 more. As it's run here, against 33 measured levels of 4d and 5d metals on a site (21 in Si or Ge), this method was 0.12 eV off on average, or 10% of the gap (32% at worst), and mostly too high, where guessing mid-gap is 26% off. Any that it didn't find in the gap (6) count as at its edge. That passed our mark. The tests of the method as it's run here weren't blind: the calculation, and our rules for which values count, were refined after results on those cases had been seen, though nothing was fitted to them."}, "values": {"stable_charges": null, "transition_levels": null}}, "DD-RSH-CAM": {"method": {"name": "DD-RSH-CAM supercell at one k-point, with the atoms relaxed from where r²SCAN left them after a search in PBEsol, and also from where the other hybrid did, and corrected for its size", "program": "Our DFT code, after the semilocal runs in VASP 6.6.1, with our own scripts for the search, the relaxations and the size correction", "known_error": "As it's run here, against 9 measured levels of interstitials (all in Si or Ge), this method was 0.23 eV off on average, or 20% of the gap (54% at worst), and mostly too high, where guessing mid-gap is 26% off. Any that it didn't find in the gap (2) count as at its edge. That missed our pass mark, since it lacked over a fifth of the levels. It gave no value for 1 more. As it's run here, against 31 measured levels of 4d and 5d metals on a site (21 in Si or Ge), this method was 0.17 eV off on average, or 13% of the gap (32% at worst), and mostly too high, where guessing mid-gap is 25% off. Any that it didn't find in the gap (6) count as at its edge. That passed our mark. It gave no value for 2 more. The tests of the method as it's run here weren't blind: the calculation, and our rules for which values count, were refined after results on those cases had been seen, though nothing was fitted to them."}, "values": {"stable_charges": null, "transition_levels": null}}}, "agreement": "No functional gave this defect settled charges or levels, so there are none to compare.", "explaining_quantities": {"about": "These are for the first supercell, and the charges that came out stable, except those whose energy is only an estimate. Each functional relaxes from the last one's structure, and stops once it's predicted to gain under 8 meV more (16 in r²SCAN, after its first step), so distances may be a few hundredths of an Å off its own minimum, or still the last one's. One k-point can split bonds that should be equal, by as much as 6% for a soft centre in a narrow gap, and so a splitting of that size doesn't show a real distortion. A guest's move off its site may be false too. Orbitals are Kohn–Sham ones at the supercell's one k-point, which misses the band edges, and count from that functional's own valence-band top with no correction for the cell's charge, so they aren't transition levels. The nearest atoms needn't all be bonded.", "host_band_edges_on_r²SCAN's_structure_with_the_mean_potentials_aligned": {"r²SCAN": {"valence_band_top_eV": 0.0, "conduction_band_bottom_eV": 4.39}, "HSE06": {"valence_band_top_eV": -0.73, "conduction_band_bottom_eV": 4.77}}, "r²SCAN": {"moments_and_shares": "within VASP's atomic spheres", "by_charge": {"+5": {"is_settled": false, "nearest_atoms_Å": {"O": [1.91, 1.93, 1.99, 2.0, 2.03, 2.18, 2.26]}, "largest_move_of_a_host_atom_Å": 0.59, "the_cell's_moment_μB": 0, "highest_filled_orbital": {"eV": -0.13, "percent_on_the_guest": 0}, "lowest_empty_orbital": {"eV": 3.13, "percent_on_the_guest": 43}}, "+4": {"is_settled": false, "nearest_atoms_Å": {"O": [1.92, 1.99, 2.0, 2.0, 2.03, 2.03]}, "largest_move_of_a_host_atom_Å": 0.78, "the_cell's_moment_μB": 1, "moment_on_the_guest_μB": 0.41, "highest_filled_orbital": {"eV": 2.35, "percent_on_the_guest": 42}, "lowest_empty_orbital": {"eV": 3.6, "percent_on_the_guest": 41}}, "+1": {"is_settled": false, "nearest_atoms_Å": {"O": [2.09, 2.13, 2.18, 2.2, 2.22, 2.32, 2.36, 2.57]}, "largest_move_of_a_host_atom_Å": 0.65, "the_cell's_moment_μB": 0, "highest_filled_orbital": {"eV": 2.37, "percent_on_the_guest": 44}, "lowest_empty_orbital": {"eV": 4.31, "percent_on_the_guest": 2}}}}, "HSE06": {"moments_and_shares": "Hirshfeld's and Voronoi's, in our DFT code", "by_charge": {"+5": {"is_settled": false, "nearest_atoms_Å": {"O": [1.9, 1.91, 1.93, 1.99, 1.99, 2.0]}, "largest_move_of_a_host_atom_Å": 1.03, "the_cell's_moment_μB": 0, "highest_filled_orbital": {"eV": -0.06, "percent_on_the_guest": 0}, "lowest_empty_orbital": {"eV": 5.03, "percent_on_the_guest": 31}}, "+4": {"is_settled": false, "nearest_atoms_Å": {"O": [1.92, 1.99, 2.01, 2.01, 2.02, 2.02]}, "largest_move_of_a_host_atom_Å": 0.78, "the_cell's_moment_μB": 1, "moment_on_the_guest_μB": 0.44, "highest_filled_orbital": {"eV": 2.7, "percent_on_the_guest": 35}, "lowest_empty_orbital": {"eV": 4.72, "percent_on_the_guest": 31}}, "+1": {"is_settled": false, "nearest_atoms_Å": {"O": [2.08, 2.12, 2.18, 2.19, 2.21, 2.3, 2.35, 2.56]}, "largest_move_of_a_host_atom_Å": 0.62, "the_cell's_moment_μB": 0, "highest_filled_orbital": {"eV": 2.96, "percent_on_the_guest": 35}, "lowest_empty_orbital": {"eV": 5.44, "percent_on_the_guest": 2}}}}, "DD-RSH-CAM": {"moments_and_shares": "Hirshfeld's and Voronoi's, in our DFT code", "by_charge": {"+5": {"is_settled": false, "nearest_atoms_Å": {"O": [1.89, 1.9, 1.93, 1.98, 1.99, 2.0]}, "largest_move_of_a_host_atom_Å": 1.03, "the_cell's_moment_μB": 0, "highest_filled_orbital": {"eV": -0.06, "percent_on_the_guest": 0}, "lowest_empty_orbital": {"eV": 5.98, "percent_on_the_guest": 31}}, "+4": {"is_settled": false, "nearest_atoms_Å": {"O": [1.92, 1.98, 1.99, 1.99, 2.01, 2.01]}, "largest_move_of_a_host_atom_Å": 0.76, "the_cell's_moment_μB": 1, "moment_on_the_guest_μB": 0.45, "highest_filled_orbital": {"eV": 3.04, "percent_on_the_guest": 36}, "lowest_empty_orbital": {"eV": 5.75, "percent_on_the_guest": 30}}, "+1": {"is_settled": false, "nearest_atoms_Å": {"O": [2.09, 2.12, 2.18, 2.19, 2.2, 2.3, 2.35, 2.54]}, "largest_move_of_a_host_atom_Å": 0.59, "the_cell's_moment_μB": 0, "highest_filled_orbital": {"eV": 3.27, "percent_on_the_guest": 36}, "lowest_empty_orbital": {"eV": 6.39, "percent_on_the_guest": 2}}}}}, "structure": {"host": {"relaxed_in": "r²SCAN", "relaxed_by": "our DFT code", "cell": {"a": 5.286, "b": 5.072, "c": 5.097}, "sites": [["Zr", "4a", 0.0306, 0.2335, 0], ["O", "4a", 0.1342, 0.4323, 0.3583], ["O", "4a", 0.2294, 0.9637, 0.7512]], "starting_structure": "a calculated one from the Materials Project"}, "defect_in_r²SCAN": {"supercell_vectors_Å": [[10.572, 0.0, 0.0], [5.286, -10.144, 0.0], [5.286, 0.0, -10.195]], "the_16_nearest_atoms_from_the_guest_by_charge_Å": {"+5, not settled": [["O", -1.04, -0.77, -1.4], ["O", 1.24, 1.18, -0.89], ["O", 1.23, -1.02, 1.18], ["O", -1.28, -1.1, 1.07], ["O", -0.21, 1.41, 1.45], ["O", -1.4, 1.54, -0.65], ["O", 1.43, -1.28, -1.2], ["Zr", -2.87, -0.07, -0.09], ["Zr", 0.44, -2.85, 0.18], ["Zr", 0.67, -0.09, -2.86], ["Zr", 0.29, 2.94, -0.11], ["Zr", 0.56, 0.17, 2.95], ["Zr", 3.13, 0.17, 0.17], ["O", 2.3, 1.04, 1.89], ["O", -3.11, 1.03, 1.69], ["O", -1.4, -3.38, -0.76]], "+4, not settled": [["O", 0.15, -1.26, -1.44], ["O", -0.06, 1.38, 1.44], ["O", 1.11, -1.33, 1.0], ["O", -1.45, 0.98, -0.98], ["O", -1.42, -1.08, 0.95], ["O", 1.16, 1.44, -0.83], ["Zr", 2.69, -0.12, 0.04], ["Zr", -0.7, 2.82, -0.21], ["Zr", -0.71, -2.87, 0.04], ["Zr", -0.99, 0.1, 2.85], ["Zr", -1.12, -0.2, -2.87], ["O", -2.38, -1.4, -1.46], ["O", -2.66, 0.92, 1.73], ["Zr", -3.32, -0.11, -0.1], ["O", 2.73, 0.96, 1.79], ["O", 3.08, -1.56, -1.39]], "+1, not settled": [["O", -1.11, 1.23, -1.27], ["O", 1.14, -1.19, -1.35], ["O", 1.38, -1.21, 1.19], ["O", 0.67, 1.45, 1.51], ["O", -1.19, -1.45, 1.19], ["O", 1.58, 1.39, -0.97], ["O", -1.42, -1.34, -1.33], ["O", -1.85, 0.95, 1.51], ["Zr", -0.2, -0.17, 2.66], ["Zr", 0.1, -2.7, -0.07], ["Zr", -2.73, -0.08, -0.12], ["Zr", 0.0, 2.73, -0.19], ["Zr", -0.29, -0.11, -2.81], ["Zr", 2.82, -0.21, -0.14], ["O", 3.34, 0.87, 1.62], ["O", 0.69, 1.49, -3.59]]}}}, "notes": {"on all the methods": ["Charges from +5 to +1 were calculated, in a supercell of 96 atoms whose images lie 10.6 Å apart. There, at one mean-value k-point, away from Γ, VASP relaxed 30 defect structures with PBEsol, and then, with r²SCAN, the best at each charge that the defect held. A relaxation stops, often at its first step in the second functional, once it is predicted to gain under 4 meV more in the first or 8 meV in the second (16 after its first step), and that gain is counted. One that runs out of steps may have up to 50 meV left. The size correction (after Kumagai and Oba) uses a static permittivity of 22 to 28 by axis.", "Only its likeliest places were calculated, so a lower one may have been missed.", "A guest that takes a host atom's site, and leaves that atom between the others, can count as this defect too, but the search often misses such forms. The values aren't compared with those of the two as separate defects, which may cost less.", "Only the nearest neighbours are listed, so longer bonds may be left out.", "Every value leaves out spin–orbit coupling, which in r²SCAN hardly changes the host's gap. It is strong in the 5d shell of Ta, so any level or spin that involves that shell is less sure.", "The host was relaxed with its symmetry kept. On a coarser k-mesh that both codes took, VASP's gap with the supercell's PAW files differs from our DFT code's in HSE06 by +0.004 eV (+0.1%), and in DD-RSH-CAM by +0.013 eV (+0.2%).", "DD-RSH-CAM's share of exact exchange comes from the electronic permittivity in r²SCAN, and wasn't made self-consistent. Fitted to the screening in the random-phase approximation on r²SCAN's bands, its inverse range is 1.49 Å⁻¹.", "The search can miss a lower structure. In the quickest 59 settled defects of a random sample, twelve further random starting structures at each charge that they held lowered the least energy at some Fermi level by over 0.1 eV in 8, in r²SCAN's first supercell, and by up to 1.3 eV (26% of that gap). This record's search had no such random structures.", "To scale any error here, 0.1 eV is 1.8% of this crystal's gap in HSE06. The tests and other runs of ours that the methods' notes cite mostly used earlier builds of the programs."], "on r²SCAN": ["The band edges are HSE06's, by our DFT code, 5.5 eV apart, with the top placed by VASP. Aligned by the mean electrostatic potential, HSE06's valence-band top lies 0.73 eV below r²SCAN's, and its conduction-band bottom 0.38 eV above r²SCAN's, whose gap is 4.39 eV with the supercell's settings. Unless it is said below, a deep level stays put while those edges move, so its depth changes by that edge's shift.", "The defect's levels aren't settled, since at a charge of +5 a rearrangement reached the far half of the cell. Started from the same rearrangement, the perfect supercell gains nothing that matters in PBEsol, so the rearrangement is the defect's own, and reaches too far for this cell.", "The study goes on without counting those runs of the defect, so none of the numbers below is settled. As the Fermi level rises through the gap, the defect's charge goes from +5 to +4, then +1, then 0. (+5/+4) lies 2.28 eV above the valence-band top and 3.22 eV below the conduction-band bottom. (+4/+1) lies 3.44 eV above the valence-band top and 2.05 eV below the conduction-band bottom. It takes more than one electron at once (negative U), and there the charge +3 lies 0.21 eV higher and +2 lies 0.11 eV higher. (+1/0) isn't settled: at a charge of 0, its electron might trap itself in so polar a crystal, and no distortion that would trap it was calculated. It isn't known whether the defect can turn negative.", "At a charge of +4, with one unpaired electron and 78% of the atoms' spin on one Ta and one Zr, it has 6 O at 1.92 to 2.03 Å, and one O atom has moved 0.8 Å towards it. At a charge of +1, it has 7 O at 2.09 to 2.36 Å. At a charge of +5, it has 7 O at 1.91 to 2.26 Å.", "Formation energy, not settled: 2.42 eV with the Fermi level in mid-gap (−10.86 eV at the valence-band top and 7.19 eV or less at the conduction-band bottom), under the conditions of growth that favour the defect most, with a chemical potential, counted from the element at 0 K, of 0.00 eV for Ta, in equilibrium with elemental Ta. Where the energy is below zero, the defect would form until it had moved the Fermi level.", "At a charge of +5 the defect can capture an electron from the conduction-band bottom, which frees 3.22 eV. Its luminescence isn't settled, since in one parabola the forces would account for under half of the relaxation within the cell (as where a bond forms or breaks, or more rarely where one k-point sets the two states' unlike orientations apart in energy). The atoms then move, by 9.1 amu^½ Å in mass-weighted distance. Any error in HSE06's gap passes into these energies.", "At a charge of +5 at least one starting structure didn't settle, or moved atoms too far out for this cell, and is left out. Where Ta has a partly filled d or f shell, its levels are less sure, since r²SCAN misplaces such a shell. At a charge of +5 the correction for the cell's size is 2.4 eV. It takes the charge as a point, and hasn't been tested here at so high a charge, so what rests on that state is less sure than usual.", "These further numbers aren't settled. Another state at a charge of +5 isn't counted, since a rearrangement reached the far half of the cell. If it is counted, then by r²SCAN's own states, at +5, +4, +3, +2 and +1, (+5/+1) lies 1.77 eV below the conduction-band bottom. The formation energy in mid-gap is then 0.57 eV, under the conditions of growth that favour the defect most. With a calculated band mass of 2.8 free-electron masses, a hydrogen-like model would bind the electron at a charge of 0 by roughly 0.058 eV.", "The chemical potentials rest on energies at 0 K in r²SCAN, by our DFT code, of the elements, the host and any competing phases, each relaxed within its symmetry and searched for lower magnetic states in small cells. Those phases were picked from lists of known and predicted crystals by earlier calculations and learned potentials' estimates, so one may have been missed. Unmeasured cells that seem to be only the host with a little of the guest weren't counted."], "on HSE06": ["The defect's levels aren't settled, since at a charge of +5 a rearrangement reached the far half of the cell. Started from the same rearrangement, the perfect supercell gains nothing that matters in PBEsol, so the rearrangement is the defect's own, and reaches too far for this cell. The study goes on without counting those runs of the defect, so none of the numbers below is settled.", "Our DFT code then relaxed the perfect cell and nine of the defect's structures in HSE06, on the same lattice. The perfect cell's atoms moved by up to 0.02 Å, which gained 0.05 eV, and the defect's structures were given the same moves beforehand. The valence-band top and the gap of 5.53 eV are HSE06's by our DFT code for the crystal's own cell, whose atoms were relaxed likewise, but on a k-mesh and with its symmetry kept. That widened the gap by 0.03 eV.", "At each structure's end our DFT code searched for a lower electronic state, with the net spin free. The atoms were held in that search, so it can miss a state that is lower only once they have moved. For the states that count it found none more than 0.03 eV lower.", "At a charge of +5 the defect was also relaxed from the structure and spin that it has in DD-RSH-CAM, which gave the state that counts, whose gain on relaxing is from there. At a charge of +3 the defect was also relaxed from the structure and spin that it has in DD-RSH-CAM, which gave the state that counts, whose gain on relaxing is from there.", "As the Fermi level rises through the gap, the defect's charge goes from +5 to +4, then +1, then 0. (+5/+4) lies 3.55 eV above the valence-band top and 1.98 eV below the conduction-band bottom. (+4/+1) lies 3.61 eV above the valence-band top and 1.91 eV below the conduction-band bottom. It takes more than one electron at once (negative U), and there the charge +3 lies 0.07 eV higher and +2 lies 0.17 eV higher. (+1/0) isn't settled: at a charge of 0, its electron might trap itself in so polar a crystal, and no distortion that would trap it was calculated. It isn't known whether the defect can turn negative.", "Counting from the valence-band top, the study from r²SCAN's energies, in HSE06's gap of 5.50 eV on r²SCAN's structure, has (+5/+4) at 2.28 eV; (+4/+1) at 3.44 eV; (+1/0) not settled.", "At a charge of +4, with one unpaired electron and 71% of the atoms' spin on one Ta and one Zr, it has 6 O at 1.92 to 2.02 Å, and 2 O atoms have moved 0.6 to 0.8 Å off their sites. At a charge of +5, it has 6 O at 1.90 to 2.00 Å, and one Zr atom has moved 1.0 Å away from it. At a charge of +1, it has 7 O at 2.08 to 2.35 Å.", "The defect's own relaxation in HSE06 gained 0.12 eV at +5, 0.06 eV at +4, 0.09 eV at +3, 0.04 eV at +2 and 0.03 eV at +1.", "At a charge of +1 the defect can capture a hole from the valence-band top, which frees 3.44 eV. Its luminescence isn't settled, since its levels aren't, so these numbers are only for information. The atoms then move, by 2.2 amu^½ Å in mass-weighted distance, and give 0.73 eV to phonons, so the emission peaks at 2.71 eV. Of that relaxation, 0.32 eV is the correction for the cell's size, mostly for the ions' polarisation beyond it. The motion and its forces are only those within the cell. By the forces that set off that motion, the phonons' mean energy is 62 meV, and so the Huang–Rhys factor is 12. That makes the band 0.50 eV wide at half its height in the cold, and 0.55 eV at 300 K. The two states' parabolas cross 2.5 eV up, which is the classical barrier to capture without light. Any error in HSE06's gap passes into these energies. This capture is at the level (+2/+1), 3.44 eV above the valence-band top and 2.09 eV below the conduction-band bottom. That isn't among the levels above, since the state at a charge of +2 misses being stable by 0.17 eV where it comes nearest. In that state, with one unpaired electron and 46% of the atoms' spin on one Ta, it has 7 O at 2.03 to 2.38 Å.", "At a charge of +5 at least one starting structure didn't settle, or moved atoms too far out for this cell, and is left out. Where Ta has a partly filled d or f shell, its levels are less sure, since its starting structures and spins come from semilocal functionals, and a hybrid too can misplace such a shell. At a charge of +5 the correction for the cell's size is 1.4 eV. It takes the charge as a point, and hasn't been tested here at so high a charge, so what rests on that state is less sure than usual.", "These further numbers aren't settled. Another state at a charge of +5 isn't counted, since a rearrangement reached the far half of the cell before the hybrid's own relaxation. If it is counted, then by HSE06's own states, at +5, +4, +3, +2 and +1, (+5/+1) lies 1.69 eV below the conduction-band bottom."], "on DD-RSH-CAM": ["The defect's levels aren't settled, since at a charge of +5 a rearrangement reached the far half of the cell. Started from the same rearrangement, the perfect supercell gains nothing that matters in PBEsol, so the rearrangement is the defect's own, and reaches too far for this cell. The study goes on without counting those runs of the defect, so none of the numbers below is settled.", "Our DFT code then relaxed the perfect cell and nine of the defect's structures in DD-RSH-CAM, on the same lattice. The perfect cell's atoms moved by up to 0.06 Å, which gained 0.20 eV, and the defect's structures were given the same moves beforehand. The valence-band top and the gap of 6.48 eV are DD-RSH-CAM's by our DFT code for the crystal's own cell, whose atoms were relaxed likewise, but on a k-mesh and with its symmetry kept. That widened the gap by 0.08 eV. DD-RSH-CAM's share of exact exchange falls from 100% at short range to 20% at long range, which is the inverse of the crystal's electronic permittivity, and is half way between at 0.3 Å. Where a band edge is made of d levels whose shell isn't full, DD-RSH-CAM's gap can be far too wide: by 1 to 3 eV in the monoxides from MnO to NiO (Liu et al., 2020, J. Phys.: Condens. Matter 32, 015502). In our tests it is 0.7 eV too wide in TiO₂, whose shell is empty, and in LiCoO₂, whose cobalt has no moment, it is 6.5 eV where HSE06 gives 4.2.", "At each structure's end our DFT code searched for a lower electronic state, with the net spin free. The atoms were held in that search, so it can miss a state that is lower only once they have moved. For the states that count it found none more than 0.03 eV lower.", "At a charge of +5 the defect was also relaxed from the structure and spin that it has in HSE06, which gave no clearly lower state that it holds tightly. At a charge of +3 the defect was also relaxed from the structure and spin that it has in HSE06, which gave no clearly lower state that it holds tightly.", "As the Fermi level rises through the gap, the defect's charge goes from +5 to +4, then +1, then 0. (+5/+4) lies 4.17 eV above the valence-band top and 2.31 eV below the conduction-band bottom. (+4/+1) lies 4.33 eV above the valence-band top and 2.15 eV below the conduction-band bottom. It takes more than one electron at once (negative U), and there the charge +3 lies 0.03 eV higher and +2 lies 0.25 eV higher. (+1/0) isn't settled: at a charge of 0, its electron might trap itself in so polar a crystal, and no distortion that would trap it was calculated. It isn't known whether the defect can turn negative.", "Counting from the valence-band top, the study from r²SCAN's energies, in HSE06's gap of 5.5 eV, has (+5/+4) at 2.28 eV; (+4/+1) at 3.44 eV; (+1/0) not settled. That puts (+5/+4) 3.22 eV and (+4/+1) 2.05 eV below HSE06's conduction-band bottom.", "At a charge of +4, with one unpaired electron and 71% of the atoms' spin on one Ta and one Zr, it has 6 O at 1.92 to 2.01 Å, and 2 O atoms have moved 0.6 to 0.8 Å off their sites. At a charge of +5, it has 6 O at 1.89 to 2.00 Å, and one Zr atom has moved 1.0 Å away from it. At a charge of +1, it has 8 O at 2.09 to 2.54 Å.", "The defect's own relaxation in DD-RSH-CAM gained 1.44 eV at +5, 0.25 eV at +4, 0.35 eV at +3, 0.11 eV at +2 and 0.09 eV at +1.", "At a charge of +1 the defect can capture a hole from the valence-band top, which frees 4.08 eV. Its luminescence isn't settled, since its levels aren't, so these numbers are only for information. The atoms then move, by 2.3 amu^½ Å in mass-weighted distance, and give 0.78 eV to phonons, so the emission peaks at 3.30 eV. Of that relaxation, 0.33 eV is the correction for the cell's size, mostly for the ions' polarisation beyond it. The motion and its forces are only those within the cell. By the forces that set off that motion, the phonons' mean energy is 64 meV, and so the Huang–Rhys factor is 12. That makes the band 0.53 eV wide at half its height in the cold, and 0.57 eV at 300 K. The two states' parabolas cross 3.5 eV up, which is the classical barrier to capture without light. Any error in DD-RSH-CAM's gap passes into these energies. This capture is at the level (+2/+1), 4.08 eV above the valence-band top and 2.40 eV below the conduction-band bottom. That isn't among the levels above, since the state at a charge of +2 misses being stable by 0.25 eV where it comes nearest. In that state, with one unpaired electron and 48% of the atoms' spin on one Ta, it has 7 O at 2.04 to 2.38 Å.", "At a charge of +5 at least one starting structure didn't settle, or moved atoms too far out for this cell, and is left out. Where Ta has a partly filled d or f shell, its levels are less sure, since its starting structures and spins come from semilocal functionals, and a hybrid too can misplace such a shell. At a charge of +5 the correction for the cell's size is 1.4 eV. It takes the charge as a point, and hasn't been tested here at so high a charge, so what rests on that state is less sure than usual.", "These further numbers aren't settled. Another state at a charge of +5 isn't counted, since a rearrangement reached the far half of the cell before the hybrid's own relaxation. If it is counted, then by DD-RSH-CAM's own states, at +5, +4, +3, +2 and +1, (+5/+1) lies 1.97 eV below the conduction-band bottom."]}, "run_times": ["HSE06 single point, with a search for lower states, in our DFT code, 2 runs (96 to 97 atoms): 512 to 951 s each on 8 vCPUs (AMD EPYC).", "HSE06 relaxation, with a search for lower states, in our DFT code, 10 runs (96 to 97 atoms): 405 to 5,310 s each on 8 vCPUs (AMD EPYC, Intel Xeon).", "HSE06 band edges of the host in our DFT code (12 atoms): 16 s on 16 vCPUs (AMD EPYC).", "HSE06 relaxation of the host's own cell in our DFT code (12 atoms): 37 s on 8 vCPUs (AMD EPYC).", "HSE06 band edges of the host in our DFT code (12 atoms): 73 s on 8 vCPUs (Intel Xeon).", "DD-RSH-CAM single point, with a search for lower states, in our DFT code, 2 runs (96 to 97 atoms): 825 to 1,524 s each on 8 vCPUs (AMD EPYC).", "DD-RSH-CAM relaxation, with a search for lower states, in our DFT code, 11 runs (96 to 97 atoms): 855 to 7,344 s each on 8 vCPUs (AMD EPYC, Intel Xeon).", "DD-RSH-CAM band edges of the host in our DFT code (12 atoms): 26 s on 16 vCPUs (AMD EPYC).", "DD-RSH-CAM relaxation of the host's own cell in our DFT code (12 atoms): 79 s on 8 vCPUs (AMD EPYC).", "DD-RSH-CAM band edges of the host in our DFT code (12 atoms): 36 s on 8 vCPUs (AMD EPYC)."]}